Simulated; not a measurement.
{"formula": "La3HfAs4", "space_group": "Cmmm", "property": "optical response and colour of a metal", "method": {"name": "r²SCAN+rVV10", "program": "dft", "known_error": "In our tests on 21 metals, its reflectance near 633 nm missed the measured one by 4 percentage points in the median, but by 19 to 28 in copper, TiN and AuAl₂, and in an earlier test by 38 in VN."}, "notes": ["The spectrum is that of independent particles, without local fields or spin–orbit coupling. The free electrons' damping isn't calculated, but taken as 0.1 eV. The transitions between bands are smeared by 0.1 eV, and their lifetimes, which would smooth peaks and dips, are left out.", "A reflectance is a flat surface's at normal incidence, and the colour is that of its mirror reflection in daylight. They and ε are means over polarisations. The film is free-standing and has that mean ε, and the sunlight is AM1.5G. The sphere is far smaller than the wavelength, and a value for a range is a mean over photon energy.", "r²SCAN+rVV10 misplaces the f levels of La, so the transitions from or to them are unreliable.", "The lowest plasmon is taken as the first energy at which ε₁ rises through zero with an ε₂ under 2, or under 5 if that zero is sharp. The strongest peak of energy loss can lie far higher."], "values": {"unscreened_plasma_energy_of_free_electrons_eV": 3.49, "polarisation_of_plasmon_and_onset": "none, as they are those of the mean ε", "lowest_plasmon_eV": 0.93, "interband_onset_eV": null, "width_of_clear_window_above_plasmon_eV": 0.16, "reflectance_percent": {"450 nm": 36, "550 nm": 37, "633 nm": 36, "650 nm": 36}, "permittivity_at_633_nm": {"ε1": 10, "ε2": 9.3}, "interband_ε2": {"0.5 eV": 3.2, "0.75 eV": 0.83, "1 eV": 0.63, "1.25 eV": 3.5, "1.5 eV": 7.0, "2 eV": 9.4, "3 eV": 9.9, "5 eV": 9.5}, "colour_CIELAB": {"L*": 67, "a*": -1, "b*": 0, "C*": 1}, "sunlight_absorbed_by_an_opaque_piece_percent": 62, "daylight_through_a_10_nm_film_percent": 38, "width_of_hyperbolic_range_eV": 0.0, "absorption_of_a_small_sphere_in_water_um2_per_um3": {"400 to 700 nm": 11, "700 to 1350 nm": 4.5}, "mean_interband_ε2_from_800_to_2500_nm": 2.6}, "structure": {"cell": {"a": 8.465, "b": 11.891, "c": 4.196}, "sites": [["La", "2a", 0, 0, 0], ["La", "4f", 0.25, 0.25, 0.5], ["Hf", "2b", 0.5, 0, 0], ["As", "4h", 0.2747, 0, 0.5], ["As", "4i", 0, 0.2642, 0]], "relaxed_in": "r²SCAN+rVV10", "starting_structure": "a calculated one from the Alexandria database"}, "ground_state": {"method": "r²SCAN+rVV10", "program": "dft", "energy_above_hull_meV_per_atom": 55, "magnetic_order": "none"}, "notes_on_the_results": {"notes": ["The free electrons' plasma energy is 3.49 eV (3.4 along a, 3.5 along b and 3.5 along c). With the transitions between bands, the lowest plasmon lies at 0.93 eV, where the mean ε₁ rises through zero and ε₂, with the free electrons' part, is 2.1. With such a loss a zero counts only if its width is under a fifth of its energy, and this one's width is 0.11 eV, which depends on the assumed damping.", "Up to 8 eV, the mean ε₂ of the transitions between bands has a local peak of 11 at 2.5 eV. It is already over 1 at 0.3 eV, the lowest energy that is looked at, so no onset is given. But it falls under 1 higher up. Counting only energies below 5 eV, it stays there longest from 0.70 eV, and that stretch ends at 1.09 eV. It stays under 1 from the plasmon up to 1.09 eV, which is a clear window of 0.16 eV.", "Between 0.5 and 5 eV, a small sphere of it in water absorbs with its most prominent peak at 0.85 eV, where its cross-section for each volume is 34 μm² per μm³ and ε is −3.3 + 2.5i for the polarisation that absorbs most. By 5 eV that cross-section has risen further, to 47. The sphere's plasmon needs ε₁ near −3.5 and a small ε₂.", "From 5.22 eV to 5.84 eV, ε₁ is negative for one polarisation and positive for another, and that is the widest of several such stretches. But to count as hyperbolic it has to be larger in size than ε₂ in both, and no such range is 0.05 eV wide. Within that stretch it comes nearest at 5.44 eV, where ε is 1.1 + 8.9i along a, −0.47 + 8.4i along b and 0.04 + 8.7i along c."]}, "run_times": {"this_property": ["r²SCAN+rVV10 single point with independent-particle optics (8 atoms, 288 k-points, 144-point k-mesh for the optics, 161 bands, k·p interpolation between the k-points): 2.1 min on 4 vCPUs (AMD EPYC)."]}}